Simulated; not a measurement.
{"formula": "AgAuSe", "space_group": "Cmcm", "property": "Mössbauer parameters", "of": {"nucleus": "197Au"}, "method": {"name": "r²SCAN", "program": "dft", "known_error": "Those of linear gold(I) were 11 to 38% too small, and those of square-planar gold(III) up to 1.9 mm/s off, most of all where the measured one is near zero."}, "notes": ["Spin–orbit coupling is left out, which can move the gradients at and beside Au. In our tests it moved some heavy elements' by next to nothing, and Bi's in Bi₂Se₃ by over half.", "The remaining notes are on the crystal's structure and ground state.", "r²SCAN puts Cu's and Ag's filled d levels too high, so such a compound's gap is typically 0.6 to 1.1 eV too narrow, and can close."], "values": {"sites": {"Au": {"isomer_shift_mm_per_s": null, "quadrupole_splitting_mm_per_s": -4.16, "Vzz_1e21_V_per_m2": -38.4, "asymmetry": 0.34, "Vzz_axis": "towards a neighbouring Se"}}}, "structure": {"cell": {"a": 4.632, "b": 8.324, "c": 7.41}, "sites": [["Ag", "4c", 0, 0.4753, 0.25], ["Au", "4a", 0, 0, 0], ["Se", "4c", 0, 0.8076, 0.25]], "relaxed_in": "r²SCAN", "starting_structure": "a calculated one from the Alexandria database"}, "ground_state": {"method": "r²SCAN", "program": "dft", "energy_above_hull_meV_per_atom": 22, "magnetic_order": "none"}, "notes_on_the_results": {"notes": ["The parameters are for atoms at rest. Velocities are for the γ ray of 77.3 keV. The splitting has the sign of eQVzz, for the ground level's tabulated quadrupole moment Q of +547 mb (Stone, IAEA, INDC(NDS)-0833, 2021).", "At Au the isomer shift comes out as +1.90 mm/s.", "By Löwdin's projections in the DFT code, Au's d orbitals hold 9.72 electrons, and dxy + dx²−y² − (dxz + dyz)/2 − dz² is +0.21, with z along the axis of Vzz. These counts move charge from anions to cations, so they compare only between sites with like neighbours, and to about 0.03 electron. A positive imbalance makes Vzz more positive, but uneven p orbitals, which aren't counted, often outweigh it.", "The isomer shift is against a source in Pt, from the density at the nucleus by a straight line that is fitted to the measured shifts of 12 sites. It misses those by nearly a fifth of their range, so the shift isn't given as a value.", "The remaining notes are on the crystal's structure and ground state.", "Another structure of this formula, one from Alexandria in space group C2/m, lies 15 meV per atom below the crystal."]}, "run_times": {"this_property": ["r²SCAN single point with electric field gradients (6 atoms, 320 k-points): 20 s on 4 vCPUs (Intel Xeon).", "r²SCAN single point (6 atoms, 320 k-points): 13 s on 4 vCPUs (AMD EPYC).", "Together these used 2.2 vCPU-minutes."]}}